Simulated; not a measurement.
{"formula": "VO2", "space_group": "P2_1/c", "property": "core-level binding energy in X-ray photoemission", "of": {"line": "V 2p3/2"}, "method": {"name": "HSE06 without the valence electrons' spin–orbit coupling, with a core electron taken out of one atom in a supercell of 72 atoms, and the valence electrons relaxed (ΔSCF)", "program": "dft", "known_error": "In our tests without moments, this calculation in HSE06 put 15 measured lines of elements past Ti too low by 0.4 to 2.8 eV, so only differences between one element's crystals should be set against measurements."}, "notes": ["Counted from the valence band's top, an energy tells as much of that top as of the atom's charge, and a spectrum that is counted from the Fermi level would lie higher.", "Whether the hole leaves its atom in the same spin state wasn't checked.", "The energies are the calculation's own, with no measured line to set their scale. In the supercell, the DFT code's search for a lower state of the electrons was off. Satellites, vibrations and surfaces are left out.", "The remaining notes are on the crystal's structure and ground state.", "A real form can lie above another if it is made at high pressure or temperature. DFT can also misrank two forms, as r²SCAN puts rutile above anatase, and hcp Co above bcc.", "r²SCAN+U can choose the wrong magnetic order, or give one to a crystal that really has none.", "A U can give moments to a compound with one d electron that really has none, as it does the metal SrVO₃, and VO₂, whose ions really pair."], "caution": "The crystal's structure or ground state is in some doubt; see the notes after the results.", "values": {"binding_energy_from_the_valence_band_top_eV": 512.65, "counted_from": "the valence band's top"}, "structure": {"cell": {"a": 5.362, "b": 4.457, "c": 5.35, "beta": 111.94}, "sites": [["V", "4e", 0.2482, 0.01, 0.2364], ["O", "4e", 0.1021, 0.7019, 0.4053], ["O", "4e", 0.4017, 0.2005, 0.6085]], "relaxed_in": "r²SCAN+U (U = 1 eV on V)", "starting_structure": "a measured one from the Crystallography Open Database"}, "ground_state": {"method": "r²SCAN+U", "program": "dft", "energy_above_hull_meV_per_atom": 9, "magnetic_order": "ferromagnetic", "kind_of_order_is_decided_in_this_method": false}, "notes_on_the_results": {"notes": ["The spins were started in the crystal's ferromagnetic order, but without its U. The calculated moment on V, if it is real, would split the line into a multiplet. The hole's spin is lined up with it in the cheaper way, and only that one energy is given.", "The hole leaves the supercell charged. The DFT code adds 0.22 eV for its periodic images, with the electrons' permittivity of 9.6 to 11.2 that it gives in PBEsol+U.", "The remaining notes are on the crystal's structure and ground state.", "The crystal lies 9 meV per atom above another structure of this formula, one from our own calculations in space group P2_1/c too but with its atoms arranged differently.", "The magnetic order is undecided, since the lowest states are too close to rank with confidence.", "The gap depends on the order: in r²SCAN+U and on the same k-points, another state, with opposed spins and no net moment, has a gap that is 0.41 eV wider."]}, "run_times": {"this_property": ["HSE06 single point (12 atoms, 72 k-points, spin-polarised): 2.9 min on 16 vCPUs (AMD EPYC).", "PBEsol+U DFPT permittivity and Born charges with their ground state (12 atoms, 256 k-points, 512-point k-mesh for the field's response in a reduced basis, spin-polarised): 3.3 min on 16 vCPUs (AMD EPYC).", "pydefect, image-charge correction: 2 s on 4 vCPUs (AMD EPYC).", "HSE06 ΔSCF core-level binding energy from a ground state and a core-hole run (72 atoms, 12 k-points, spin-polarised): 2.4 h on 32 vCPUs (AMD EPYC).", "r²SCAN+U single point (12 atoms, 72 k-points, spin-polarised): 14 s on 4 vCPUs (AMD EPYC).", "r²SCAN+U single point (12 atoms, 216 k-points, spin-polarised): 9 s on 16 vCPUs (AMD EPYC).", "r²SCAN single point (12 atoms, 72 k-points, spin-polarised): 18 s on 4 vCPUs (AMD EPYC).", "r²SCAN ΔSCF core-level binding energy from a ground state and a core-hole run (72 atoms, 36 k-points, spin-polarised): 10 min on 16 vCPUs (AMD EPYC).", "Together these used 80 vCPU-hours."]}}